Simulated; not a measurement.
{"formula": "NH4ZnBr3", "space_group": "P1", "property": "Bader charges", "method": {"name": "r²SCAN+rVV10, with Bader's analysis of the density", "program": "our DFT code", "known_error": "In our tests on over 100 crystals, our DFT code's and VASP's mean charges of an element differed by 0.01 e in the median, and by about 0.3 e at most, in perchlorates, where our DFT code's match a calculation with all the electrons."}, "notes": ["Sites are numbered by element in the order of the structure's list, and are given only where an element's atoms differ by 0.05 e or more.", "A Bader charge is not an oxidation state: in a salt it's usually smaller, and in an alloy it also counts how the atoms share the space.", "Our own script averages the atoms' charges, and gives any maximum of the density on a bond between two like atoms of a non-metal or metalloid to those atoms.", "The remaining notes are on the crystal's structure and ground state.", "The gap in r²SCAN+rVV10 is typically 20 to 30% too narrow, by our tests."], "caution": "The crystal's structure or ground state is in some doubt; see the notes after the results.", "structure": {"cell": {"a": 6.164, "b": 8.264, "c": 13.984, "alpha": 85.13, "beta": 100.62, "gamma": 89.38}, "sites": [["N", "1a", 0, 0, 0], ["N", "1a", 0.2965, 0.5194, 0.5257], ["N", "1a", 0.664, 0.4494, 0.1425], ["N", "1a", 0.8208, 1.0829, 0.5885], ["H", "1a", -0.185, 0.1518, 0.523], ["H", "1a", 0.0712, 1.0531, 0.0624], ["H", "1a", 0.0733, 0.0422, 0.9433], ["H", "1a", 0.2965, 0.506, 0.453], ["H", "1a", 0.303, 0.4081, 0.5657], ["H", "1a", 0.5384, 0.5279, 0.1487], ["H", "1a", 0.6008, 0.3622, 0.0974], ["H", "1a", 0.7279, 0.3962, 0.2114], ["H", "1a", 0.6843, 1.1079, 0.6181], ["H", "1a", 0.7865, 0.5082, 0.1135], ["H", "1a", 0.4317, 0.5845, 0.5523], ["H", "1a", 0.8233, 0.9611, 0.5779], ["H", "1a", 0.9616, 1.1076, 0.6363], ["H", "1a", 0.8348, 0.0317, 0.9827], ["H", "1a", 1.0209, 0.8752, 1.0099], ["H", "1a", 1.153, 0.5814, 0.5299], ["Zn", "1a", 0.03, 0.6074, 0.8492], ["Zn", "1a", 0.0535, 1.1009, 0.3169], ["Zn", "1a", 0.5048, 0.3221, 0.8124], ["Zn", "1a", 0.5698, 0.7934, 0.3695], ["Br", "1a", 0.2151, 0.2024, 0.1854], ["Br", "1a", 0.3349, 0.9716, 0.4463], ["Br", "1a", 0.3322, 0.6051, 0.2906], ["Br", "1a", 0.3771, 0.602, 0.7858], ["Br", "1a", 0.3546, 0.1724, 0.6763], ["Br", "1a", 0.4885, 0.1837, 0.9665], ["Br", "1a", 0.8, 0.693, 0.5235], ["Br", "1a", 0.7759, 0.9086, 0.2501], ["Br", "1a", 0.87, 0.3089, 0.3837], ["Br", "1a", 0.8929, 0.3452, 0.7943], ["Br", "1a", 0.8577, 0.8583, 0.7871], ["Br", "1a", 1.0933, 0.5912, 0.0239]], "relaxed_in": "r²SCAN+rVV10", "starting_structure": "a calculated one from the Alexandria database"}, "values": {"mean_charges_e": {"N": -1.15, "H": 0.48, "Zn": 1.02, "Br": -0.6}, "charges_of_unlike_sites_e": {"Br1": -0.61, "Br2": -0.57, "Br3": -0.61, "Br4": -0.55, "Br5": -0.62, "Br6": -0.62, "Br7": -0.63, "Br8": -0.56, "Br9": -0.63, "Br10": -0.58, "Br11": -0.62, "Br12": -0.63}, "mean_basin_volumes_Å3": {"N": 16.5, "H": 3.2, "Zn": 13.7, "Br": 40.4}}, "ground_state": {"method": "r²SCAN+rVV10", "program": "our DFT code", "energy_above_hull_meV_per_atom": 12, "magnetic_order": "none"}, "notes_on_the_results": {"notes": ["The basins leave out 6% of the cell, where the density is under 0.001 electrons per bohr³.", "The remaining notes are on the crystal's structure and ground state.", "The crystal's relaxation moved far from the starting structure."]}, "run_times": {"this_property": ["Our DFT code, r²SCAN+rVV10 single point with Bader charges (36 atoms, 60 k-points): 66 s on 16 vCPUs (Intel Xeon)."]}}